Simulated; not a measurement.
{"material": "amorphous SiO₂/largely crystalline HfO₂ with an oxide layer of 75% Pa and 25% Eu", "family": "dipole layers between amorphous silica and largely crystalline hafnia", "design": {"dopant": "Pa", "codopant": "Eu", "share": 25}, "added_cations_1e14_per_cm2": {"Eu": 1.81, "Pa": 5.44}, "method": "Learned potentials made this structure. NEP89 quenched the two films, and PET-MAD relaxed them, and then, with every mass set to 25 u, melted the middle of the stack at 5000 K, held it at 3200 K for 4.5 ps, cooled it to 1400 K in 9 ps and then to 100 K, and relaxed it. r²SCAN in VASP at 420 eV (PAW, Γ point, dipole correction) then relaxed it for up to 12 steps, towards 0.12 eV/Å. Atoms tagged 0 stayed where the potentials put them, and those tagged 2 moved as one body. A threshold shift is the vacuum step of a blank, which is the same stack with a layer of HfO₂, less this stack's. The learned potential is poor for open 4f shells, so it melted Y in place of Eu, and only the DFT relaxation tells the two apart. There Eu is trivalent, with its 4f electrons held in the core, so their levels are left out of the gap. Our DFT code has no PAW file of Eu, Gd or Yb with 4f in the core, so VASP calculated these cells. The undoped ones are our DFT code's.", "check_against_measurements": "This method missed its check: for six elements, differences between mean shifts were 0.32 V off, where 0.25 was allowed and predicting no change gives 0.44. That supports a large change's direction, and not its size. The other quantities are unchecked. No measured shift was compared for Eu. No measured shift was compared for Pa.", "limits": "There is no silicon channel, gate metal or fixed charge, and the layer was put at the interface by hand. The potentials have no explicit long-range electrostatics. PET-MAD's energies favour large dipoles more than r²SCAN's do, so it probably exaggerates differences between layers. The slab's free faces can set its gap. The melt's height is fixed by an assumed volume for each oxide, which the added thickness mostly repeats.", "note": "This is one small glass. Its step scatters from glass to glass by 0.6 to 1.2 V, depending on the layer, so only the mean of many is a prediction. A state's shares are of its weight inside VASP's PAW spheres, and another division would give other shares.", "zero_of_the_shifts": "The blank only adds HfO₂ to HfO₂, which should shift nothing, yet its vacuum step lies 0.26 ± 0.05 V from that of the stack with no layer, for an unknown cause. So the zero of these shifts is unsure by about that much, and those from the blank were mostly more negative than the measured ones.", "threshold_shift_of_all_cells_V": {"mean": -0.34, "standard_error": 0.055, "cells": 128, "mean_from_the_stack_with_no_layer": -0.075}, "r2SCAN": {"vacuum_step_hafnia_less_silica_eV": -1.359, "slab_gap_eV": 2.788, "highest_filled_state_shares": {"Si": 0.0, "O": 0.94, "Hf": 0.05, "Eu": 0.0, "Pa": 0.01}, "lowest_empty_state_shares": {"Si": 0.0, "O": 0.03, "Hf": 0.01, "Eu": 0.0, "Pa": 0.96}, "threshold_shift_V": -0.616, "largest_force_left_eV_per_angstrom": 1.189, "dopants": {"Eu": {"effective_coordination_number": 5.73, "oxygen_bond_angstrom": 2.31, "share_of_its_oxygens_on_Si": 0.36, "share_of_its_oxygens_on_Hf": 0.73}, "Pa": {"effective_coordination_number": 5.72, "oxygen_bond_angstrom": 2.18, "share_of_its_oxygens_on_Si": 0.35, "share_of_its_oxygens_on_Hf": 0.46}}, "Si_O_Si_bridges": 40, "oxygens_on_one_Si": 16, "O_O_bonds": 0}, "structure_from_the_learned_potentials": {"cell_angstrom": [10.5, 10.5, 30.0], "elements": "Si Si O O O Si O Si Si O O Si O O Si O O O O O O Si O O Si Si Si Si O O O Si O O O O Si O Si O O O O O Si O O O Si O O Si O Si O O Si O O O Si O Si O O O O O Si O Si O O O O Hf O Hf O Hf O O Hf O Hf Hf O O Hf O O O Hf O Hf O Hf O O O Hf O Hf O Hf Hf O Hf O O O O O O O O O O O O Hf O O O O Hf Hf O O Hf O O O Hf Hf Hf O Hf O O Hf O O O O O O O O Eu O O O Pa O O O Pa O Pa O Pa Pa O O O O Pa Eu O", "tags": "01101100010001111011011010111101100111011111110010010011101000001100010021211111222212222112121221111122111221211121212122121212122221222111221111111111111111111111111111", "positions_angstrom": [[5.265, 9.789, 6.342], [7.503, 5.797, 9.392], [9.74, 7.575, 12.533], [4.364, 3.748, 6.746], [8.583, 5.337, 10.508], [10.419, 0.234, 12.383], [2.082, 4.79, 7.397], [4.171, 7.804, 8.355], [0.012, 1.104, 7.068], [1.423, 7.521, 10.826], [4.382, 6.175, 8.074], [0.307, 8.926, 6.077], [2.952, 1.602, 7.551], [8.958, 0.914, 12.151], [10.397, 8.088, 11.149], [2.756, 0.573, 14.665], [7.781, 3.077, 12.939], [5.263, 8.869, 7.719], [7.098, 2.356, 10.564], [0.087, 9.675, 11.195], [6.665, 4.502, 8.867], [2.967, 7.888, 11.137], [1.805, 2.931, 9.288], [0.81, 10.486, 6.18], [5.669, 9.228, 16.01], [8.231, 9.89, 6.314], [0.766, 0.133, 17.428], [5.489, 5.236, 14.218], [0.401, 7.849, 15.33], [1.338, 1.012, 12.182], [0.596, 0.721, 8.566], [7.065, 2.808, 14.374], [0.677, 7.224, 18.68], [3.448, 6.298, 5.706], [4.139, 8.991, 5.415], [5.339, 6.343, 15.376], [2.736, 0.398, 11.588], [3.896, 1.342, 12.155], [2.056, 1.378, 8.884], [3.761, 6.451, 11.512], [9.398, 7.95, 9.888], [2.543, 6.961, 16.333], [6.292, 6.565, 10.256], [5.904, 5.833, 12.778], [9.975, 4.491, 10.461], [9.607, 2.992, 10.924], [1.498, 8.148, 5.286], [10.365, 4.466, 8.873], [8.332, 2.327, 11.641], [6.758, 9.815, 5.655], [2.825, 8.132, 7.496], [6.042, 3.314, 9.786], [8.307, 6.558, 8.166], [2.994, 7.885, 5.889], [3.879, 8.256, 9.851], [2.781, 0.467, 9.974], [5.28, 5.781, 11.289], [8.932, 0.849, 6.705], [10.484, 2.082, 18.955], [9.318, 9.075, 5.388], [3.603, 5.219, 6.966], [0.397, 2.699, 6.958], [4.455, 2.186, 7.353], [5.073, 0.924, 6.516], [5.114, 4.206, 10.834], [10.408, 10.021, 13.847], [5.297, 2.321, 8.752], [10.45, 8.149, 7.495], [1.056, 3.74, 8.067], [2.279, 7.231, 13.559], [9.045, 8.014, 8.325], [8.076, 9.159, 7.747], [2.098, 5.761, 24.654], [9.124, 9.942, 20.968], [9.094, 5.761, 24.651], [0.24, 0.848, 20.631], [5.57, 7.187, 20.761], [3.782, 6.004, 20.651], [0.377, 4.557, 19.055], [7.333, 0.734, 20.563], [9.087, 2.951, 24.71], [2.093, 0.51, 24.66], [0.345, 1.802, 24.288], [0.349, 0.549, 22.705], [9.051, 3.429, 19.419], [9.1, 9.64, 23.191], [9.099, 0.512, 24.662], [0.344, 3.275, 22.902], [3.846, 7.05, 24.287], [9.135, 4.639, 21.061], [2.106, 4.737, 21.116], [5.595, 8.2, 24.714], [7.381, 6.093, 20.618], [5.591, 0.51, 24.647], [2.206, 8.662, 19.34], [7.354, 0.543, 22.704], [2.097, 4.388, 23.183], [7.386, 2.159, 18.822], [2.002, 3.264, 13.351], [8.976, 1.995, 20.901], [3.682, 2.175, 13.898], [5.665, 9.889, 21.015], [9.091, 4.386, 23.185], [7.332, 5.797, 22.704], [0.457, 5.947, 20.57], [5.552, 3.423, 19.322], [3.881, 9.835, 19.153], [5.589, 4.39, 23.187], [2.098, 2.952, 24.711], [2.026, 1.903, 20.489], [2.096, 8.203, 24.713], [2.084, 9.902, 21.035], [5.625, 1.913, 20.738], [9.754, 10.39, 16.903], [7.35, 8.521, 22.902], [7.3, 9.912, 18.964], [5.591, 5.758, 24.665], [9.203, 7.091, 20.599], [3.834, 0.541, 22.699], [8.004, 2.137, 15.442], [5.596, 9.632, 23.184], [5.588, 2.951, 24.711], [3.822, 4.71, 19.114], [3.847, 8.517, 22.894], [5.637, 8.049, 17.179], [3.841, 1.801, 24.28], [1.935, 2.947, 18.627], [3.843, 3.265, 22.886], [0.505, 5.196, 14.894], [7.345, 7.05, 24.289], [0.349, 8.521, 22.892], [0.35, 5.798, 22.7], [7.338, 3.271, 22.892], [3.831, 0.844, 20.512], [0.349, 7.054, 24.282], [2.097, 9.638, 23.185], [3.85, 5.794, 22.703], [5.607, 8.605, 19.271], [7.369, 4.694, 19.169], [2.986, 9.301, 12.022], [7.341, 1.804, 24.283], [9.101, 8.2, 24.714], [0.577, 5.061, 11.47], [5.614, 0.144, 16.739], [2.093, 7.25, 20.799], [9.08, 4.774, 17.1], [8.054, 6.564, 14.838], [1.85, 9.44, 17.034], [5.624, 2.09, 14.208], [9.141, 8.567, 18.992], [3.924, 2.207, 18.888], [4.446, 8.914, 14.984], [2.189, 4.44, 17.093], [9.044, 8.327, 14.518], [5.621, 4.454, 17.36], [5.562, 4.628, 21.02], [3.799, 7.294, 18.902], [7.416, 6.004, 16.841], [7.243, 7.248, 18.904], [1.875, 5.225, 13.207], [9.01, 7.454, 16.999], [2.349, 9.046, 14.884], [0.467, 5.978, 16.781], [0.565, 10.03, 19.024], [6.699, 4.344, 14.848], [7.187, 9.246, 15.311], [1.638, 1.489, 17.284], [4.0, 5.781, 17.099], [7.642, 0.787, 16.983], [4.063, 4.424, 14.188]]}, "structure_after_r2SCAN": {"cell_angstrom": [10.5, 10.5, 30.0], "elements": "Si Si O O O Si O Si Si O O Si O O Si O O O O O O Si O O Si Si Si Si O O O Si O O O O Si O Si O O O O O Si O O O Si O O Si O Si O O Si O O O Si O Si O O O O O Si O Si O O O O Hf O Hf O Hf O O Hf O Hf Hf O O Hf O O O Hf O Hf O Hf O O O Hf O Hf O Hf Hf O Hf O O O O O O O O O O O O Hf O O O O Hf Hf O O Hf O O O Hf Hf Hf O Hf O O Hf O O O O O O O O Eu O O O Pa O O O Pa O Pa O Pa Pa O O O O Pa Eu O", "tags": "01101100010001111011011010111101100111011111110010010011101000001100010021211111222212222112121221111122111221211121212122121212122221222111221111111111111111111111111111", "positions_angstrom": [[5.265, 9.789, 6.342], [7.514, 5.794, 9.382], [9.94, 7.544, 12.521], [4.364, 3.748, 6.746], [8.607, 5.377, 10.506], [10.432, 0.256, 12.292], [2.082, 4.79, 7.397], [4.171, 7.804, 8.355], [0.012, 1.104, 7.068], [1.512, 7.507, 10.792], [4.382, 6.175, 8.074], [0.307, 8.926, 6.077], [2.952, 1.602, 7.551], [8.978, 0.875, 11.976], [10.506, 8.074, 11.09], [2.893, 0.527, 14.646], [7.71, 2.864, 13.038], [5.263, 8.869, 7.719], [7.086, 2.374, 10.577], [0.203, 9.656, 11.166], [6.665, 4.502, 8.867], [3.043, 7.899, 11.147], [1.805, 2.93, 9.294], [0.81, 10.486, 6.18], [6.482, 9.137, 16.264], [8.231, 9.89, 6.314], [1.666, 0.654, 17.682], [5.433, 5.228, 14.112], [1.006, 8.291, 15.517], [1.362, 1.031, 12.189], [0.596, 0.721, 8.566], [6.974, 2.81, 14.493], [1.588, 7.808, 19.127], [3.448, 6.298, 5.706], [4.139, 8.991, 5.415], [4.958, 6.261, 15.248], [2.766, 0.404, 11.595], [3.913, 1.372, 12.167], [2.056, 1.378, 8.884], [3.817, 6.454, 11.459], [9.438, 7.956, 9.89], [3.08, 7.364, 16.742], [6.323, 6.593, 10.226], [5.963, 5.897, 12.742], [10.005, 4.529, 10.482], [9.564, 3.076, 11.023], [1.498, 8.148, 5.286], [10.365, 4.466, 8.873], [8.302, 2.316, 11.653], [6.758, 9.815, 5.655], [2.825, 8.132, 7.496], [6.044, 3.317, 9.778], [8.307, 6.558, 8.166], [2.994, 7.885, 5.889], [3.922, 8.288, 9.846], [2.792, 0.49, 9.986], [5.327, 5.806, 11.26], [8.932, 0.849, 6.705], [11.484, 2.699, 19.321], [9.318, 9.075, 5.388], [3.603, 5.219, 6.966], [0.397, 2.699, 6.958], [4.455, 2.186, 7.353], [5.073, 0.924, 6.516], [5.139, 4.229, 10.818], [10.287, 10.054, 13.756], [5.297, 2.321, 8.752], [10.45, 8.149, 7.495], [1.056, 3.74, 8.067], [2.534, 7.224, 13.56], [9.045, 8.014, 8.325], [8.076, 9.159, 7.747], [3.052, 6.386, 24.963], [10.113, 10.553, 21.292], [10.048, 6.386, 24.96], [1.202, 1.419, 20.953], [6.466, 7.835, 21.065], [4.732, 6.618, 20.96], [1.362, 5.176, 19.358], [8.295, 1.394, 20.923], [10.041, 3.576, 25.019], [3.046, 1.135, 24.969], [1.299, 2.427, 24.597], [1.303, 1.174, 23.014], [10.019, 4.042, 19.713], [10.054, 10.264, 23.5], [10.052, 1.137, 24.971], [1.298, 3.9, 23.211], [4.8, 7.675, 24.596], [10.138, 5.223, 21.357], [3.049, 5.358, 21.422], [6.549, 8.825, 25.023], [8.246, 6.778, 20.964], [6.545, 1.135, 24.956], [3.123, 9.203, 19.687], [8.307, 1.168, 23.013], [3.05, 5.013, 23.492], [8.278, 2.776, 19.123], [1.9, 3.318, 13.678], [9.92, 2.59, 21.179], [3.662, 2.218, 13.88], [6.579, 10.496, 21.31], [10.045, 5.011, 23.494], [8.286, 6.422, 23.014], [1.403, 6.556, 20.902], [6.456, 3.996, 19.68], [4.756, 10.432, 19.5], [6.543, 5.015, 23.496], [3.052, 3.577, 25.02], [2.997, 2.483, 20.814], [3.05, 8.828, 25.022], [3.005, 10.501, 21.366], [6.552, 2.523, 21.077], [10.572, 11.054, 17.316], [8.304, 9.146, 23.211], [8.258, 10.557, 19.403], [6.545, 6.383, 24.974], [10.073, 7.674, 20.953], [4.788, 1.166, 23.008], [7.945, 2.304, 15.664], [6.55, 10.257, 23.492], [6.542, 3.576, 25.02], [4.753, 5.28, 19.424], [4.801, 9.142, 23.203], [6.541, 7.614, 17.019], [4.795, 2.426, 24.59], [2.894, 3.446, 18.945], [4.797, 3.89, 23.195], [1.056, 5.588, 15.253], [8.299, 7.675, 24.598], [1.303, 9.146, 23.201], [1.304, 6.423, 23.009], [8.292, 3.896, 23.201], [4.758, 1.414, 20.859], [1.302, 7.679, 24.592], [3.051, 10.263, 23.494], [4.804, 6.419, 23.012], [6.531, 9.336, 19.568], [8.257, 5.314, 19.571], [3.056, 9.318, 12.027], [8.295, 2.429, 24.592], [10.055, 8.825, 25.023], [0.633, 5.077, 11.495], [6.622, -0.352, 17.537], [3.084, 7.857, 21.164], [9.975, 4.933, 17.644], [8.603, 6.606, 15.256], [2.587, 9.901, 17.158], [5.542, 2.039, 14.449], [10.083, 9.111, 19.286], [4.883, 2.751, 19.193], [5.078, 9.173, 15.461], [3.052, 4.859, 17.386], [9.583, 8.242, 14.563], [6.53, 4.932, 17.639], [6.477, 5.257, 21.34], [4.719, 7.896, 19.12], [8.29, 6.228, 17.377], [8.064, 7.891, 19.156], [1.959, 5.27, 13.273], [9.941, 7.58, 17.374], [2.945, 9.031, 15.136], [1.248, 6.286, 17.187], [1.573, 10.629, 19.308], [6.619, 4.385, 14.785], [7.836, 9.308, 15.377], [2.566, 2.006, 17.577], [4.759, 6.223, 17.39], [8.413, 1.204, 17.34], [4.121, 4.33, 13.714]]}, "run_times": ["melt and quench of 2 cells with the learned potential PET-MAD, 64 runs (170 atoms): 2,748 to 5,863 s each on 4 vCPUs (AMD EPYC, Intel Xeon).", "r²SCAN relaxation in VASP, 128 runs (170 atoms): 1,240 to 6,112 s each on 16 vCPUs (AMD EPYC, Intel Xeon).", "HSE06 single point in VASP, 4 runs (170 atoms): 1,778 to 3,280 s each on 16 vCPUs (AMD EPYC)."]}